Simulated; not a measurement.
{"formula": "Rb3La2NdTe6", "space_group": "C2/m", "property": "effective masses", "method": {"name": "r²SCAN+rVV10 without spin–orbit coupling or phonons, as the bare bands' conductivity masses, averaged over each edge's carriers at 300 K", "program": "Our DFT code and BoltzTraP2 26.3.1", "known_error": "We have no test with 4f electrons in the core, and in our tests against HSE06 with spin–orbit coupling, r²SCAN's mean masses were 8% off for the electrons of 12 semiconductors and 13% off for the holes of nine, which were mostly too light."}, "notes": ["A carrier's mass is the harmonic mean over directions.", "The distance to the next band is the least at one k-point, among the states within 0.1 eV of the edge.", "Spin–orbit coupling on its heavy atoms can change the masses markedly.", "Real 4f levels, which are left out, can lie within the gap, and then take the place of a band edge.", "Spin–orbit coupling splits a degenerate valence top, and can make the holes' density-of-states mass lighter.", "Coordinates of k are in the reciprocal axes of the conventional cell.", "The remaining notes are on the crystal's structure and ground state.", "Nd is calculated as trivalent, with its 4f electrons held in the core, so their moment and levels are left out. Its PAW file is pslibrary's, regenerated with an added f projector that was set by agreement with VASP.", "The ground state leaves out spin–orbit coupling, which may narrow its gap.", "The gap in r²SCAN+rVV10 is typically 20 to 30% too narrow, by our tests."], "values": {"electron_mass_mₑ": 0.56, "electron_masses_by_direction_mₑ": {"along b": 0.51, "along a": 0.52, "normal to the ab plane": 0.7}, "electron_density_of_states_mass_mₑ": 1.4, "effective_density_of_conduction_states_at_300_K_per_cm3": 4.2e+19, "conduction_bottom_at": "zone-boundary point k = (0, 1, 0)", "distance_to_the_next_conduction_band_eV": 0.17, "hole_mass_mₑ": 0.71, "hole_masses_by_direction_mₑ": {"along b": 0.52, "along a": 0.52, "normal to the ab plane": 2.6}, "hole_density_of_states_mass_mₑ": 1.3, "effective_density_of_valence_states_at_300_K_per_cm3": 3.9e+19, "valence_top_at": "Γ", "distance_to_the_next_valence_band_eV": 0.0}, "structure": {"cell": {"a": 8.101, "b": 14.031, "c": 8.85, "beta": 107.77}, "sites": [["Rb", "2a", 0, 0, 0], ["Rb", "4g", 0, 0.3323, 0], ["La", "4h", 0, 0.1665, 0.5], ["Nd", "2d", 0, 0.5, 0.5], ["Te", "4i", 0.2407, 0, 0.7097], ["Te", "8j", 0.2344, 0.3353, 0.7093]], "relaxed_in": "r²SCAN+rVV10", "starting_structure": "a calculated one from the Alexandria database"}, "ground_state": {"method": "r²SCAN+rVV10", "program": "our DFT code", "energy_above_hull_meV_per_atom": 0, "magnetic_order_without_4f_moments": "none"}, "notes_on_the_results": {"notes": ["Two bands meet at the valence top, to within 5 meV."]}, "run_times": {"this_property": ["Our DFT code, r²SCAN+rVV10 single point with band energies, 6 runs (12 atoms, 3×3×3 k-mesh): from 15 s (bands at 38 k-points) to 59 s (bands at 320 k-points) on 16 vCPUs (Intel Xeon), summing to 3.8 min.", "BoltzTraP2, band interpolation and Boltzmann transport (12 atoms, 6 bands, 783 irreducible k-points): 15 s on 4 vCPUs (AMD EPYC).", "Together these used 61 vCPU-minutes."]}}